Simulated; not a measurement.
{"material": "amorphous Zr₀.₆Al₀.₄O₁.₈ on 4H-SiC", "family": "amorphous insulators on GaN and silicon carbide", "design": {"channel": "4H-SiC", "host": "Zr", "guest": "Al", "share": 0.4, "nitrogen": 0}, "what": "one periodic stack of amorphous Zr₀.₆Al₀.₄O₁.₈ and 4H-SiC(0001), with two interfaces", "formula": "Al14Zr21C120H24O75Si120", "method": "Quenched from the melt with the learned potential PET-MAD, and partly relaxed in r²SCAN with the channel's inner planes held. The barriers use this stack's line-up, HSE06 edges for the channel, and dielectric-dependent PBE0 edges for the vibrating glass. The channel is two mirrored halves, whose backs are capped with hydrogen and face each other across a gap.", "check_against_measurements": {"summary": "Barriers for holes were compared with 18 photoemission values from three groups, mostly of simple oxides on GaN. A change of insulator within one group's values was 0.63 eV off, against 1.03 eV for predicting no change, but among the metal oxides alone it was hardly better than predicting no change. Barriers for electrons failed the same check (1.6 eV off, no better than no change), and oxynitrides, the interface's own dipole and the other properties are unchecked.", "properties": {"barrier for holes": {"bar": "missed, with an error in a change of 0.63 eV, where 0.5 was allowed and predicting no change gives 1.03", "least_change_taken_as_resolved": "0.65 eV"}}, "failed": {"barrier for electrons": "an error in a change of 1.63 eV, against a bar of 0.50 and 1.60 for predicting no change"}}, "known_limit": "Against 12 measured cases on GaN and SiC, ten of this method's conduction edges were within about 0.8 eV, as often high as low. MgO's was about 3 eV too low, and that of an oxide of Al and Ti 1.5 eV too high. So a change in the barrier for electrons between insulators was no better than predicting none.", "caveats": ["By our own rule, a cell is partly crystallised if its cations' strongest Bragg peak is over half a perfect crystal's. Glassy ones have 0.15 to 0.4 of it, and some lie between.", "The hybrid's gaps of these glasses can miss those of real films by about 2 eV either way. Silica's is 9.9 eV against a measured 8.9 (Afanas'ev and Stesmans, 2000), and MgO's barriers on GaN are 2.3 eV for holes and 0.1 for electrons, against a measured 1.2 and 2.8 (Supardan and colleagues, 2019)."], "quench_ps": 14.1, "partly_crystallised": false, "strongest_bragg_peak_of_the_cations": 0.457, "barriers_ev": {"electrons": 0.718, "holes": 2.226}, "r2scan_gap_at_one_k_point_ev": 2.521, "largest_force_left_ev_angstrom": 0.08, "structure_from_learned_potential": {"lattice_angstrom": [[9.228, 5.328, 0.0], [-9.228, 5.328, 0.0], [0.0, 0.0, 43.286]], "sites_fractional": [["Si", 0.0034, 0.5164, 0.6337], ["Si", 0.1726, 0.8438, 0.6343], ["Si", 0.0003, 0.0103, 0.6337], ["Si", 0.1683, 0.3411, 0.633], ["Si", 0.3395, 0.6724, 0.6356], ["Si", 0.3341, 0.172, 0.6336], ["Si", 0.5035, 0.5077, 0.6346], ["Si", 0.6697, 0.8412, 0.6342], ["Si", 0.5028, 0.0071, 0.6321], ["Si", 0.6702, 0.3439, 0.6331], ["Si", 0.8362, 0.6785, 0.6325], ["Si", 0.8333, 0.1797, 0.6345], ["C", 0.1734, 0.6764, 0.62], ["C", 0.3357, 0.0065, 0.6187], ["C", 0.1674, 0.1727, 0.6189], ["C", 0.3361, 0.5058, 0.6193], ["C", 0.5031, 0.8387, 0.6193], ["C", 0.501, 0.3394, 0.6197], ["C", 0.669, 0.6747, 0.6188], ["C", 0.8341, 0.0104, 0.6197], ["C", 0.6686, 0.1754, 0.6186], ["C", 0.836, 0.511, 0.6183], ["C", 0.0046, 0.8439, 0.6191], ["C", 0.0007, 0.3443, 0.6198], ["Si", 0.1681, 0.6683, 0.5757], ["Si", 0.3333, 0.0007, 0.575], ["Si", 0.1666, 0.1673, 0.5751], ["Si", 0.3339, 0.5011, 0.5755], ["Si", 0.5004, 0.8335, 0.5754], ["Si", 0.4999, 0.3344, 0.5755], ["Si", 0.6668, 0.6679, 0.5752], ["Si", 0.8332, 0.0019, 0.5754], ["Si", 0.6673, 0.1681, 0.575], ["Si", 0.8338, 0.502, 0.5749], ["Si", 0.001, 0.8353, 0.5752], ["Si", 0.9997, 0.3353, 0.5755], ["C", 0.1667, 0.5, 0.5605], ["C", 0.3333, 0.8333, 0.5605], ["C", 0.1667, 1.0, 0.5605], ["C", 0.3333, 0.3333, 0.5605], ["C", 0.5, 0.6667, 0.5605], ["C", 0.5, 0.1667, 0.5605], ["C", 0.6667, 0.5, 0.5605], ["C", 0.8333, 0.8333, 0.5605], ["C", 0.6667, 1.0, 0.5605], ["C", 0.8333, 0.3333, 0.5605], ["C", 0.0, 0.6667, 0.5605], ["C", 0.0, 0.1667, 0.5605], ["Si", 0.1667, 0.5, 0.5168], ["Si", 0.3333, 0.8333, 0.5168], ["Si", 0.1667, 1.0, 0.5168], ["Si", 0.3333, 0.3333, 0.5168], ["Si", 0.5, 0.6667, 0.5168], ["Si", 0.5, 0.1667, 0.5168], ["Si", 0.6667, 0.5, 0.5168], ["Si", 0.8333, 0.8333, 0.5168], ["Si", 0.6667, 1.0, 0.5168], ["Si", 0.8333, 0.3333, 0.5168], ["Si", 0.0, 0.6667, 0.5168], ["Si", 0.0, 0.1667, 0.5168], ["C", 0.1667, 0.6667, 0.5022], ["C", 0.3333, 0.0, 0.5022], ["C", 0.1667, 0.1667, 0.5022], ["C", 0.3333, 0.5, 0.5022], ["C", 0.5, 0.8333, 0.5022], ["C", 0.5, 0.3333, 0.5022], ["C", 0.6667, 0.6667, 0.5022], ["C", 0.8333, 0.0, 0.5022], ["C", 0.6667, 0.1667, 0.5022], ["C", 0.8333, 0.5, 0.5022], ["C", 0.0, 0.8333, 0.5022], ["C", 0.0, 0.3333, 0.5022], ["Si", 0.1667, 0.6667, 0.4586], ["Si", 0.3333, 0.0, 0.4586], ["Si", 0.1667, 0.1667, 0.4586], ["Si", 0.3333, 0.5, 0.4586], ["Si", 0.5, 0.8333, 0.4586], ["Si", 0.5, 0.3333, 0.4586], ["Si", 0.6667, 0.6667, 0.4586], ["Si", 0.8333, 0.0, 0.4586], ["Si", 0.6667, 0.1667, 0.4586], ["Si", 0.8333, 0.5, 0.4586], ["Si", 0.0, 0.8333, 0.4586], ["Si", 0.0, 0.3333, 0.4586], ["C", 1.0, 0.5, 0.4442], ["C", 0.1667, 0.8333, 0.4442], ["C", 0.0, 0.0, 0.4442], ["C", 0.1667, 0.3333, 0.4442], ["C", 0.3333, 0.6667, 0.4442], ["C", 0.3333, 0.1667, 0.4442], ["C", 0.5, 0.5, 0.4442], ["C", 0.6667, 0.8333, 0.4442], ["C", 0.5, 1.0, 0.4442], ["C", 0.6667, 0.3333, 0.4442], ["C", 0.8333, 0.6667, 0.4442], ["C", 0.8333, 0.1667, 0.4442], ["Si", 1.0, 0.5, 0.4004], ["Si", 0.1667, 0.8333, 0.4004], ["Si", 0.0, 0.0, 0.4004], ["Si", 0.1667, 0.3333, 0.4004], ["Si", 0.3333, 0.6667, 0.4004], ["Si", 0.3333, 0.1667, 0.4004], ["Si", 0.5, 0.5, 0.4004], ["Si", 0.6667, 0.8333, 0.4004], ["Si", 0.5, 1.0, 0.4004], ["Si", 0.6667, 0.3333, 0.4004], ["Si", 0.8333, 0.6667, 0.4004], ["Si", 0.8333, 0.1667, 0.4004], ["C", 0.1667, 0.6667, 0.3859], ["C", 0.3333, 0.0, 0.3859], ["C", 0.1667, 0.1667, 0.3859], ["C", 0.3333, 0.5, 0.3859], ["C", 0.5, 0.8333, 0.3859], ["C", 0.5, 0.3333, 0.3859], ["C", 0.6667, 0.6667, 0.3859], ["C", 0.8333, 0.0, 0.3859], ["C", 0.6667, 0.1667, 0.3859], ["C", 0.8333, 0.5, 0.3859], ["C", 0.0, 0.8333, 0.3859], ["C", 0.0, 0.3333, 0.3859], ["H", 0.1667, 0.6667, 0.3611], ["H", 0.3333, 0.0, 0.3611], ["H", 0.1667, 0.1667, 0.3611], ["H", 0.3333, 0.5, 0.3611], ["H", 0.5, 0.8333, 0.3611], ["H", 0.5, 0.3333, 0.3611], ["H", 0.6667, 0.6667, 0.3611], ["H", 0.8333, 0.0, 0.3611], ["H", 0.6667, 0.1667, 0.3611], ["H", 0.8333, 0.5, 0.3611], ["H", 0.0, 0.8333, 0.3611], ["H", 0.0, 0.3333, 0.3611], ["Si", 0.0023, 0.4985, 0.9996], ["Si", 0.162, 0.8289, 0.9989], ["Si", 0.9981, 0.9927, 0.9999], ["Si", 0.1594, 0.3252, 0.998], ["Si", 0.3356, 0.6637, 0.9988], ["Si", 0.3309, 0.1652, 0.9986], ["Si", 0.5014, 0.4995, 0.9984], ["Si", 0.6645, 0.8272, 0.0019], ["Si", 0.495, 0.9952, 0.0014], ["Si", 0.6681, 0.3284, 0.0023], ["Si", 0.8304, 0.6591, 0.9991], ["Si", 0.8308, 0.1612, 0.0021], ["C", 0.1698, 0.666, 0.0137], ["C", 0.3284, 0.997, 0.014], ["C", 0.1633, 0.1622, 0.0138], ["C", 0.3312, 0.4945, 0.0125], ["C", 0.4979, 0.829, 0.0149], ["C", 0.5003, 0.3324, 0.0135], ["C", 0.6658, 0.6615, 0.0149], ["C", 0.833, 0.9955, 0.0148], ["C", 0.6644, 0.1615, 0.0161], ["C", 0.8345, 0.4968, 0.0147], ["C", 0.9963, 0.8269, 0.0142], ["C", 0.9977, 0.3299, 0.0144], ["Si", 0.1678, 0.667, 0.0577], ["Si", 0.3319, 0.9994, 0.0578], ["Si", 0.166, 0.1659, 0.0576], ["Si", 0.3329, 0.4989, 0.0572], ["Si", 0.499, 0.8322, 0.0583], ["Si", 0.4998, 0.3335, 0.0578], ["Si", 0.6665, 0.6653, 0.0582], ["Si", 0.8337, 0.9993, 0.0585], ["Si", 0.6664, 0.166, 0.059], ["Si", 0.8339, 0.4999, 0.0582], ["Si", 0.9994, 0.8322, 0.0579], ["Si", 0.9999, 0.3331, 0.058], ["C", 0.1667, 0.5, 0.0726], ["C", 0.3333, 0.8333, 0.0726], ["C", 0.1667, 1.0, 0.0726], ["C", 0.3333, 0.3333, 0.0726], ["C", 0.5, 0.6667, 0.0726], ["C", 0.5, 0.1667, 0.0726], ["C", 0.6667, 0.5, 0.0726], ["C", 0.8333, 0.8333, 0.0726], ["C", 0.6667, 1.0, 0.0726], ["C", 0.8333, 0.3333, 0.0726], ["C", 0.0, 0.6667, 0.0726], ["C", 0.0, 0.1667, 0.0726], ["Si", 0.1667, 0.5, 0.1163], ["Si", 0.3333, 0.8333, 0.1163], ["Si", 0.1667, 1.0, 0.1163], ["Si", 0.3333, 0.3333, 0.1163], ["Si", 0.5, 0.6667, 0.1163], ["Si", 0.5, 0.1667, 0.1163], ["Si", 0.6667, 0.5, 0.1163], ["Si", 0.8333, 0.8333, 0.1163], ["Si", 0.6667, 1.0, 0.1163], ["Si", 0.8333, 0.3333, 0.1163], ["Si", 0.0, 0.6667, 0.1163], ["Si", 0.0, 0.1667, 0.1163], ["C", 0.1667, 0.6667, 0.1309], ["C", 0.3333, 0.0, 0.1309], ["C", 0.1667, 0.1667, 0.1309], ["C", 0.3333, 0.5, 0.1309], ["C", 0.5, 0.8333, 0.1309], ["C", 0.5, 0.3333, 0.1309], ["C", 0.6667, 0.6667, 0.1309], ["C", 0.8333, 0.0, 0.1309], ["C", 0.6667, 0.1667, 0.1309], ["C", 0.8333, 0.5, 0.1309], ["C", 0.0, 0.8333, 0.1309], ["C", 0.0, 0.3333, 0.1309], ["Si", 0.1667, 0.6667, 0.1745], ["Si", 0.3333, 0.0, 0.1745], ["Si", 0.1667, 0.1667, 0.1745], ["Si", 0.3333, 0.5, 0.1745], ["Si", 0.5, 0.8333, 0.1745], ["Si", 0.5, 0.3333, 0.1745], ["Si", 0.6667, 0.6667, 0.1745], ["Si", 0.8333, 0.0, 0.1745], ["Si", 0.6667, 0.1667, 0.1745], ["Si", 0.8333, 0.5, 0.1745], ["Si", 0.0, 0.8333, 0.1745], ["Si", 0.0, 0.3333, 0.1745], ["C", 1.0, 0.5, 0.1889], ["C", 0.1667, 0.8333, 0.1889], ["C", 0.0, 0.0, 0.1889], ["C", 0.1667, 0.3333, 0.1889], ["C", 0.3333, 0.6667, 0.1889], ["C", 0.3333, 0.1667, 0.1889], ["C", 0.5, 0.5, 0.1889], ["C", 0.6667, 0.8333, 0.1889], ["C", 0.5, 1.0, 0.1889], ["C", 0.6667, 0.3333, 0.1889], ["C", 0.8333, 0.6667, 0.1889], ["C", 0.8333, 0.1667, 0.1889], ["Si", 1.0, 0.5, 0.2327], ["Si", 0.1667, 0.8333, 0.2327], ["Si", 0.0, 0.0, 0.2327], ["Si", 0.1667, 0.3333, 0.2327], ["Si", 0.3333, 0.6667, 0.2327], ["Si", 0.3333, 0.1667, 0.2327], ["Si", 0.5, 0.5, 0.2327], ["Si", 0.6667, 0.8333, 0.2327], ["Si", 0.5, 1.0, 0.2327], ["Si", 0.6667, 0.3333, 0.2327], ["Si", 0.8333, 0.6667, 0.2327], ["Si", 0.8333, 0.1667, 0.2327], ["C", 0.1667, 0.6667, 0.2472], ["C", 0.3333, 0.0, 0.2472], ["C", 0.1667, 0.1667, 0.2472], ["C", 0.3333, 0.5, 0.2472], ["C", 0.5, 0.8333, 0.2472], ["C", 0.5, 0.3333, 0.2472], ["C", 0.6667, 0.6667, 0.2472], ["C", 0.8333, 0.0, 0.2472], ["C", 0.6667, 0.1667, 0.2472], ["C", 0.8333, 0.5, 0.2472], ["C", 0.0, 0.8333, 0.2472], ["C", 0.0, 0.3333, 0.2472], ["H", 0.1667, 0.6667, 0.272], ["H", 0.3333, 0.0, 0.272], ["H", 0.1667, 0.1667, 0.272], ["H", 0.3333, 0.5, 0.272], ["H", 0.5, 0.8333, 0.272], ["H", 0.5, 0.3333, 0.272], ["H", 0.6667, 0.6667, 0.272], ["H", 0.8333, 0.0, 0.272], ["H", 0.6667, 0.1667, 0.272], ["H", 0.8333, 0.5, 0.272], ["H", 0.0, 0.8333, 0.272], ["H", 0.0, 0.3333, 0.272], ["Zr", 0.8131, 0.2971, 0.8088], ["Zr", 0.6725, 0.4725, 0.9315], ["O", 0.4072, 0.231, 0.7358], ["O", 0.6939, 0.5761, 0.7797], ["O", 0.6551, 0.0871, 0.9113], ["O", 0.8149, 0.0452, 0.7235], ["O", 0.1709, 0.3485, 0.7735], ["O", 0.3575, 0.6708, 0.6732], ["O", 0.9846, 0.9732, 0.9615], ["O", 0.0837, 0.738, 0.8492], ["O", 0.7207, 0.5997, 0.8959], ["Al", 0.3038, 0.1508, 0.8119], ["O", 0.5436, 0.7933, 0.7858], ["Zr", 0.0005, 0.8893, 0.8213], ["O", 0.6223, 0.8316, 0.9117], ["O", 0.8751, 0.1464, 0.7933], ["Al", 0.6563, 0.1505, 0.9484], ["O", 0.1981, 0.9998, 0.9114], ["O", 0.041, 0.7143, 0.907], ["O", 0.0159, 0.859, 0.7178], ["O", 0.1381, 0.3113, 0.961], ["O", 0.6844, 0.3923, 0.847], ["Zr", 0.113, 0.6304, 0.8103], ["O", 0.5383, 0.593, 0.8406], ["O", 0.7287, 0.7551, 0.7267], ["O", 0.3838, 0.2993, 0.8442], ["O", 0.3238, 0.8113, 0.8148], ["Al", 0.3116, 0.3225, 0.7508], ["O", 0.9017, 0.5817, 0.7238], ["O", 0.3499, 0.665, 0.9595], ["Al", 0.8409, 0.8497, 0.6936], ["O", 0.5029, 0.0072, 0.9642], ["O", 0.7928, 0.4058, 0.9045], ["O", 0.8884, 0.864, 0.91], ["O", 0.8199, 0.639, 0.9613], ["O", 0.8316, 0.1955, 0.6737], ["O", 0.6661, 0.2329, 0.727], ["O", 0.646, 0.3047, 0.7895], ["O", 0.0213, 0.5102, 0.9625], ["Zr", 0.6082, 0.0304, 0.7082], ["Al", 0.3197, 0.1849, 0.922], ["O", 0.8526, 0.7056, 0.6711], ["O", 0.5073, 0.2741, 0.911], ["Zr", 0.8324, 0.3874, 0.7028], ["O", 0.1668, 0.8455, 0.6728], ["Al", 0.0655, 0.2212, 0.8017], ["O", 0.1549, 0.1717, 0.7276], ["O", 0.6821, 0.8419, 0.6728], ["O", 0.1539, 0.3281, 0.6703], ["O", 0.8287, 0.7015, 0.8434], ["Al", 0.1236, 0.467, 0.7553], ["Zr", 0.7092, 0.7613, 0.8716], ["O", 0.5084, 0.0098, 0.6696], ["Zr", 0.818, 0.9779, 0.9326], ["Zr", 0.1645, 0.6379, 0.9298], ["O", 0.0805, 0.2627, 0.8426], ["Al", 0.5228, 0.1838, 0.7588], ["O", 0.9463, 0.4741, 0.8379], ["O", 0.3368, 0.7988, 0.9027], ["O", 0.9966, 0.5457, 0.6716], ["O", 0.1394, 0.471, 0.9059], ["Zr", 0.7357, 0.9492, 0.7654], ["O", 0.5787, 0.8577, 0.8581], ["O", 0.012, 0.3737, 0.7229], ["Al", 0.502, 0.6651, 0.9366], ["O", 0.3956, 0.3251, 0.7883], ["Zr", 0.4509, 0.7233, 0.826], ["O", 0.3788, 0.0628, 0.787], ["Zr", 0.4885, 0.6456, 0.7039], ["O", 0.4598, 0.0303, 0.8707], ["O", 0.0225, 0.7489, 0.7902], ["O", 0.3295, 0.1771, 0.9619], ["O", 0.4463, 0.5686, 0.9003], ["O", 0.6587, 0.8164, 0.9643], ["Al", 0.5231, 0.916, 0.8921], ["O", 0.8639, 0.8766, 0.7839], ["O", 0.5147, 0.5237, 0.6718], ["O", 0.1424, 0.818, 0.9611], ["O", 0.2068, 0.0094, 0.8417], ["O", 0.3213, 0.1565, 0.6711], ["Zr", 0.3177, 0.4253, 0.866], ["O", 0.675, 0.3153, 0.9638], ["Zr", 0.0167, 0.2033, 0.7022], ["Zr", 0.5765, 0.4446, 0.8128], ["O", 0.9839, 0.4442, 0.7828], ["O", 0.5229, 0.8365, 0.7292], ["O", 0.2603, 0.5518, 0.8373], ["O", 0.8105, 0.1438, 0.9638], ["O", 0.2257, 0.6546, 0.7652], ["Zr", 0.6354, 0.2325, 0.878], ["O", 0.6899, 0.3584, 0.6703], ["O", 0.3636, 0.4919, 0.7324], ["O", 0.6085, 0.0508, 0.7682], ["O", 0.8756, 0.9605, 0.8521], ["O", 0.3886, 0.9854, 0.7288], ["Zr", 0.2392, 0.9, 0.8759], ["O", 0.7797, 0.1875, 0.8524], ["O", 0.2419, 0.2794, 0.9042], ["O", 0.9453, 0.159, 0.9044], ["Al", 0.0346, 0.8587, 0.9325], ["Zr", 0.2507, 0.0535, 0.71], ["Zr", 0.8615, 0.7118, 0.7558], ["O", 0.9826, 0.0123, 0.6727], ["Al", 0.1065, 0.3057, 0.9216], ["O", 0.1215, 0.0935, 0.7991], ["Zr", 0.8864, 0.5772, 0.8697], ["Al", 0.9191, 0.1422, 0.8622], ["O", 0.5178, 0.5188, 0.9595], ["Zr", 0.3964, 0.8765, 0.7685], ["Al", 0.0051, 0.7103, 0.6921]]}, "structure_after_r2scan": {"lattice_angstrom": [[9.228, 5.328, 0.0], [-9.228, 5.328, 0.0], [0.0, 0.0, 43.286]], "sites_fractional": [["Si", 0.002, 0.5124, 0.6332], ["Si", 0.1708, 0.84, 0.6338], ["Si", 0.9992, 0.0063, 0.6332], ["Si", 0.1673, 0.3375, 0.6327], ["Si", 0.3382, 0.6692, 0.6352], ["Si", 0.333, 0.1684, 0.6335], ["Si", 0.5026, 0.5044, 0.634], ["Si", 0.6683, 0.838, 0.6338], ["Si", 0.502, 0.0042, 0.632], ["Si", 0.6693, 0.3406, 0.6328], ["Si", 0.8347, 0.675, 0.6321], ["Si", 0.8326, 0.1759, 0.6341], ["C", 0.1721, 0.6732, 0.6198], ["C", 0.3349, 0.0036, 0.6186], ["C", 0.1667, 0.1698, 0.6188], ["C", 0.3348, 0.5028, 0.6191], ["C", 0.5019, 0.8362, 0.6191], ["C", 0.5001, 0.3363, 0.6195], ["C", 0.668, 0.672, 0.6186], ["C", 0.8332, 0.0072, 0.6195], ["C", 0.6678, 0.1724, 0.6184], ["C", 0.8348, 0.508, 0.6181], ["C", 0.0033, 0.8407, 0.6188], ["C", 0.0002, 0.3414, 0.6196], ["Si", 0.1681, 0.6677, 0.5756], ["Si", 0.3332, 0.0001, 0.575], ["Si", 0.1665, 0.1667, 0.5751], ["Si", 0.3336, 0.5005, 0.5754], ["Si", 0.5002, 0.8331, 0.5754], ["Si", 0.4997, 0.3337, 0.5755], ["Si", 0.6667, 0.6674, 0.5751], ["Si", 0.8329, 0.0013, 0.5754], ["Si", 0.6671, 0.1676, 0.575], ["Si", 0.8335, 0.5015, 0.5748], ["Si", 0.0009, 0.8349, 0.5751], ["Si", 0.9996, 0.3348, 0.5754], ["C", 0.1667, 0.5, 0.5605], ["C", 0.3333, 0.8333, 0.5605], ["C", 0.1667, 1.0, 0.5605], ["C", 0.3333, 0.3333, 0.5605], ["C", 0.5, 0.6667, 0.5605], ["C", 0.5, 0.1667, 0.5605], ["C", 0.6667, 0.5, 0.5605], ["C", 0.8333, 0.8333, 0.5605], ["C", 0.6667, 1.0, 0.5605], ["C", 0.8333, 0.3333, 0.5605], ["C", 0.0, 0.6667, 0.5605], ["C", 0.0, 0.1667, 0.5605], ["Si", 0.1667, 0.5, 0.5168], ["Si", 0.3333, 0.8333, 0.5168], ["Si", 0.1667, 1.0, 0.5168], ["Si", 0.3333, 0.3333, 0.5168], ["Si", 0.5, 0.6667, 0.5168], ["Si", 0.5, 0.1667, 0.5168], ["Si", 0.6667, 0.5, 0.5168], ["Si", 0.8333, 0.8333, 0.5168], ["Si", 0.6667, 1.0, 0.5168], ["Si", 0.8333, 0.3333, 0.5168], ["Si", 0.0, 0.6667, 0.5168], ["Si", 0.0, 0.1667, 0.5168], ["C", 0.1667, 0.6667, 0.5022], ["C", 0.3333, 0.0, 0.5022], ["C", 0.1667, 0.1667, 0.5022], ["C", 0.3333, 0.5, 0.5022], ["C", 0.5, 0.8333, 0.5022], ["C", 0.5, 0.3333, 0.5022], ["C", 0.6667, 0.6667, 0.5022], ["C", 0.8333, 0.0, 0.5022], ["C", 0.6667, 0.1667, 0.5022], ["C", 0.8333, 0.5, 0.5022], ["C", 0.0, 0.8333, 0.5022], ["C", 0.0, 0.3333, 0.5022], ["Si", 0.1667, 0.6667, 0.4586], ["Si", 0.3333, 0.0, 0.4586], ["Si", 0.1667, 0.1667, 0.4586], ["Si", 0.3333, 0.5, 0.4586], ["Si", 0.5, 0.8333, 0.4586], ["Si", 0.5, 0.3333, 0.4586], ["Si", 0.6667, 0.6667, 0.4586], ["Si", 0.8333, 0.0, 0.4586], ["Si", 0.6667, 0.1667, 0.4586], ["Si", 0.8333, 0.5, 0.4586], ["Si", 0.0, 0.8333, 0.4586], ["Si", 0.0, 0.3333, 0.4586], ["C", 1.0, 0.5, 0.4442], ["C", 0.1667, 0.8333, 0.4442], ["C", 0.0, 0.0, 0.4442], ["C", 0.1667, 0.3333, 0.4442], ["C", 0.3333, 0.6667, 0.4442], ["C", 0.3333, 0.1667, 0.4442], ["C", 0.5, 0.5, 0.4442], ["C", 0.6667, 0.8333, 0.4442], ["C", 0.5, 1.0, 0.4442], ["C", 0.6667, 0.3333, 0.4442], ["C", 0.8333, 0.6667, 0.4442], ["C", 0.8333, 0.1667, 0.4442], ["Si", 1.0, 0.5, 0.4004], ["Si", 0.1667, 0.8333, 0.4004], ["Si", 0.0, 0.0, 0.4004], ["Si", 0.1667, 0.3333, 0.4004], ["Si", 0.3333, 0.6667, 0.4004], ["Si", 0.3333, 0.1667, 0.4004], ["Si", 0.5, 0.5, 0.4004], ["Si", 0.6667, 0.8333, 0.4004], ["Si", 0.5, 1.0, 0.4004], ["Si", 0.6667, 0.3333, 0.4004], ["Si", 0.8333, 0.6667, 0.4004], ["Si", 0.8333, 0.1667, 0.4004], ["C", 0.1667, 0.6667, 0.3859], ["C", 0.3333, 0.0, 0.3859], ["C", 0.1667, 0.1667, 0.3859], ["C", 0.3333, 0.5, 0.3859], ["C", 0.5, 0.8333, 0.3859], ["C", 0.5, 0.3333, 0.3859], ["C", 0.6667, 0.6667, 0.3859], ["C", 0.8333, 0.0, 0.3859], ["C", 0.6667, 0.1667, 0.3859], ["C", 0.8333, 0.5, 0.3859], ["C", 0.0, 0.8333, 0.3859], ["C", 0.0, 0.3333, 0.3859], ["H", 0.1667, 0.6667, 0.3611], ["H", 0.3333, 0.0, 0.3611], ["H", 0.1667, 0.1667, 0.3611], ["H", 0.3333, 0.5, 0.3611], ["H", 0.5, 0.8333, 0.3611], ["H", 0.5, 0.3333, 0.3611], ["H", 0.6667, 0.6667, 0.3611], ["H", 0.8333, 0.0, 0.3611], ["H", 0.6667, 0.1667, 0.3611], ["H", 0.8333, 0.5, 0.3611], ["H", 0.0, 0.8333, 0.3611], ["H", 0.0, 0.3333, 0.3611], ["Si", 0.001, 0.4961, 0.9995], ["Si", 0.1614, 0.8272, 0.9987], ["Si", 0.9979, 0.9912, 0.9997], ["Si", 0.1588, 0.3234, 0.9979], ["Si", 0.3346, 0.6618, 0.9987], ["Si", 0.3301, 0.1632, 0.9985], ["Si", 0.5006, 0.4974, 0.9984], ["Si", 0.6633, 0.8253, 0.0017], ["Si", 0.4941, 0.9933, 0.0011], ["Si", 0.6672, 0.3261, 0.002], ["Si", 0.8292, 0.6571, 0.999], ["Si", 0.8306, 0.1596, 0.0017], ["C", 0.1688, 0.6641, 0.0134], ["C", 0.3279, 0.9953, 0.0137], ["C", 0.1631, 0.1608, 0.0137], ["C", 0.3305, 0.4928, 0.0122], ["C", 0.4971, 0.8276, 0.0147], ["C", 0.4998, 0.3304, 0.0132], ["C", 0.665, 0.6601, 0.0148], ["C", 0.8325, 0.9938, 0.0145], ["C", 0.664, 0.1598, 0.0158], ["C", 0.8334, 0.4948, 0.0144], ["C", 0.9957, 0.8252, 0.014], ["C", 0.9972, 0.3282, 0.0142], ["Si", 0.1677, 0.6667, 0.0576], ["Si", 0.3317, 0.999, 0.0577], ["Si", 0.1658, 0.1655, 0.0576], ["Si", 0.3327, 0.4985, 0.0572], ["Si", 0.4988, 0.8319, 0.0583], ["Si", 0.4998, 0.3333, 0.0577], ["Si", 0.6664, 0.6651, 0.0582], ["Si", 0.8336, 0.999, 0.0583], ["Si", 0.6663, 0.1657, 0.0589], ["Si", 0.8336, 0.4995, 0.0581], ["Si", 0.9991, 0.8318, 0.0578], ["Si", 0.9996, 0.3326, 0.058], ["C", 0.1667, 0.5, 0.0726], ["C", 0.3333, 0.8333, 0.0726], ["C", 0.1667, 1.0, 0.0726], ["C", 0.3333, 0.3333, 0.0726], ["C", 0.5, 0.6667, 0.0726], ["C", 0.5, 0.1667, 0.0726], ["C", 0.6667, 0.5, 0.0726], ["C", 0.8333, 0.8333, 0.0726], ["C", 0.6667, 1.0, 0.0726], ["C", 0.8333, 0.3333, 0.0726], ["C", 0.0, 0.6667, 0.0726], ["C", 0.0, 0.1667, 0.0726], ["Si", 0.1667, 0.5, 0.1163], ["Si", 0.3333, 0.8333, 0.1163], ["Si", 0.1667, 1.0, 0.1163], ["Si", 0.3333, 0.3333, 0.1163], ["Si", 0.5, 0.6667, 0.1163], ["Si", 0.5, 0.1667, 0.1163], ["Si", 0.6667, 0.5, 0.1163], ["Si", 0.8333, 0.8333, 0.1163], ["Si", 0.6667, 1.0, 0.1163], ["Si", 0.8333, 0.3333, 0.1163], ["Si", 0.0, 0.6667, 0.1163], ["Si", 0.0, 0.1667, 0.1163], ["C", 0.1667, 0.6667, 0.1309], ["C", 0.3333, 0.0, 0.1309], ["C", 0.1667, 0.1667, 0.1309], ["C", 0.3333, 0.5, 0.1309], ["C", 0.5, 0.8333, 0.1309], ["C", 0.5, 0.3333, 0.1309], ["C", 0.6667, 0.6667, 0.1309], ["C", 0.8333, 0.0, 0.1309], ["C", 0.6667, 0.1667, 0.1309], ["C", 0.8333, 0.5, 0.1309], ["C", 0.0, 0.8333, 0.1309], ["C", 0.0, 0.3333, 0.1309], ["Si", 0.1667, 0.6667, 0.1745], ["Si", 0.3333, 0.0, 0.1745], ["Si", 0.1667, 0.1667, 0.1745], ["Si", 0.3333, 0.5, 0.1745], ["Si", 0.5, 0.8333, 0.1745], ["Si", 0.5, 0.3333, 0.1745], ["Si", 0.6667, 0.6667, 0.1745], ["Si", 0.8333, 0.0, 0.1745], ["Si", 0.6667, 0.1667, 0.1745], ["Si", 0.8333, 0.5, 0.1745], ["Si", 0.0, 0.8333, 0.1745], ["Si", 0.0, 0.3333, 0.1745], ["C", 1.0, 0.5, 0.1889], ["C", 0.1667, 0.8333, 0.1889], ["C", 0.0, 0.0, 0.1889], ["C", 0.1667, 0.3333, 0.1889], ["C", 0.3333, 0.6667, 0.1889], ["C", 0.3333, 0.1667, 0.1889], ["C", 0.5, 0.5, 0.1889], ["C", 0.6667, 0.8333, 0.1889], ["C", 0.5, 1.0, 0.1889], ["C", 0.6667, 0.3333, 0.1889], ["C", 0.8333, 0.6667, 0.1889], ["C", 0.8333, 0.1667, 0.1889], ["Si", 1.0, 0.5, 0.2327], ["Si", 0.1667, 0.8333, 0.2327], ["Si", 0.0, 0.0, 0.2327], ["Si", 0.1667, 0.3333, 0.2327], ["Si", 0.3333, 0.6667, 0.2327], ["Si", 0.3333, 0.1667, 0.2327], ["Si", 0.5, 0.5, 0.2327], ["Si", 0.6667, 0.8333, 0.2327], ["Si", 0.5, 1.0, 0.2327], ["Si", 0.6667, 0.3333, 0.2327], ["Si", 0.8333, 0.6667, 0.2327], ["Si", 0.8333, 0.1667, 0.2327], ["C", 0.1667, 0.6667, 0.2472], ["C", 0.3333, 0.0, 0.2472], ["C", 0.1667, 0.1667, 0.2472], ["C", 0.3333, 0.5, 0.2472], ["C", 0.5, 0.8333, 0.2472], ["C", 0.5, 0.3333, 0.2472], ["C", 0.6667, 0.6667, 0.2472], ["C", 0.8333, 0.0, 0.2472], ["C", 0.6667, 0.1667, 0.2472], ["C", 0.8333, 0.5, 0.2472], ["C", 0.0, 0.8333, 0.2472], ["C", 0.0, 0.3333, 0.2472], ["H", 0.1667, 0.6667, 0.272], ["H", 0.3333, 0.0, 0.272], ["H", 0.1667, 0.1667, 0.272], ["H", 0.3333, 0.5, 0.272], ["H", 0.5, 0.8333, 0.272], ["H", 0.5, 0.3333, 0.272], ["H", 0.6667, 0.6667, 0.272], ["H", 0.8333, 0.0, 0.272], ["H", 0.6667, 0.1667, 0.272], ["H", 0.8333, 0.5, 0.272], ["H", 0.0, 0.8333, 0.272], ["H", 0.0, 0.3333, 0.272], ["Zr", 0.8135, 0.2881, 0.8095], ["Zr", 0.6713, 0.4677, 0.9319], ["O", 0.4069, 0.2181, 0.7356], ["O", 0.6889, 0.5632, 0.7787], ["O", 0.6527, 0.0803, 0.9112], ["O", 0.8156, 0.0305, 0.7226], ["O", 0.168, 0.3345, 0.7728], ["O", 0.3555, 0.6651, 0.6727], ["O", 0.9842, 0.9703, 0.9612], ["O", 0.0798, 0.7303, 0.8489], ["O", 0.717, 0.5897, 0.8953], ["Al", 0.3028, 0.1402, 0.8114], ["O", 0.543, 0.788, 0.7859], ["Zr", 0.9979, 0.8771, 0.821], ["O", 0.621, 0.8256, 0.9115], ["O", 0.8716, 0.1354, 0.7927], ["Al", 0.6554, 0.1456, 0.9483], ["O", 0.1962, 0.9946, 0.911], ["O", 0.0393, 0.7092, 0.9068], ["O", 0.0105, 0.8504, 0.7174], ["O", 0.1364, 0.3075, 0.9609], ["O", 0.6834, 0.3814, 0.8465], ["Zr", 0.1113, 0.6206, 0.8103], ["O", 0.5356, 0.5841, 0.8402], ["O", 0.7244, 0.7427, 0.7261], ["O", 0.3814, 0.2908, 0.8437], ["O", 0.3209, 0.8008, 0.8144], ["Al", 0.3109, 0.3105, 0.7502], ["O", 0.8993, 0.5732, 0.7231], ["O", 0.3479, 0.6615, 0.9593], ["Al", 0.838, 0.8451, 0.6937], ["O", 0.5017, 0.0032, 0.9638], ["O", 0.7901, 0.3987, 0.9043], ["O", 0.8854, 0.8567, 0.9103], ["O", 0.8178, 0.6359, 0.961], ["O", 0.832, 0.1901, 0.6733], ["O", 0.6628, 0.2219, 0.7257], ["O", 0.6478, 0.2945, 0.7893], ["O", 0.0173, 0.5054, 0.9622], ["Zr", 0.6077, 0.0185, 0.7076], ["Al", 0.3179, 0.1792, 0.9221], ["O", 0.8504, 0.7011, 0.6706], ["O", 0.5045, 0.2678, 0.9106], ["Zr", 0.8304, 0.3783, 0.7021], ["O", 0.1626, 0.839, 0.6723], ["Al", 0.0622, 0.2084, 0.8013], ["O", 0.1558, 0.1625, 0.7266], ["O", 0.6795, 0.8377, 0.6725], ["O", 0.1529, 0.3223, 0.67], ["O", 0.8237, 0.6903, 0.8428], ["Al", 0.1221, 0.4555, 0.7553], ["Zr", 0.7062, 0.7521, 0.8716], ["O", 0.5076, 0.0048, 0.6695], ["Zr", 0.816, 0.9716, 0.933], ["Zr", 0.1616, 0.6315, 0.9301], ["O", 0.0762, 0.2514, 0.8419], ["Al", 0.5256, 0.1754, 0.7587], ["O", 0.9453, 0.4659, 0.838], ["O", 0.3339, 0.7901, 0.9019], ["O", 0.9938, 0.539, 0.6711], ["O", 0.1362, 0.4651, 0.9058], ["Zr", 0.7344, 0.9393, 0.7652], ["O", 0.5746, 0.8481, 0.858], ["O", 0.0109, 0.3652, 0.7227], ["Al", 0.5002, 0.6607, 0.9368], ["O", 0.3953, 0.3148, 0.7878], ["Zr", 0.4478, 0.7141, 0.8259], ["O", 0.3797, 0.0533, 0.7864], ["Zr", 0.4842, 0.6354, 0.7033], ["O", 0.4576, 0.0222, 0.8704], ["O", 0.0189, 0.737, 0.7898], ["O", 0.3277, 0.173, 0.9617], ["O", 0.446, 0.5632, 0.9002], ["O", 0.6558, 0.8119, 0.964], ["Al", 0.5209, 0.9086, 0.892], ["O", 0.8621, 0.8658, 0.7834], ["O", 0.5137, 0.5177, 0.6712], ["O", 0.141, 0.8142, 0.9608], ["O", 0.2069, 0.999, 0.8409], ["O", 0.3195, 0.1504, 0.6709], ["Zr", 0.3175, 0.4177, 0.866], ["O", 0.674, 0.311, 0.9634], ["Zr", 0.0178, 0.1962, 0.7017], ["Zr", 0.5754, 0.4351, 0.8126], ["O", 0.9843, 0.4329, 0.7832], ["O", 0.5208, 0.8251, 0.7286], ["O", 0.2571, 0.5405, 0.8369], ["O", 0.8101, 0.1402, 0.9634], ["O", 0.2239, 0.6433, 0.765], ["Zr", 0.6321, 0.2244, 0.8782], ["O", 0.6891, 0.3533, 0.6699], ["O", 0.3611, 0.4793, 0.7316], ["O", 0.6054, 0.0407, 0.7655], ["O", 0.8722, 0.9502, 0.8519], ["O", 0.3796, 0.9667, 0.7277], ["Zr", 0.2361, 0.8916, 0.876], ["O", 0.7774, 0.1769, 0.8526], ["O", 0.2393, 0.273, 0.9041], ["O", 0.9442, 0.1515, 0.9042], ["Al", 0.0333, 0.8542, 0.9325], ["Zr", 0.2498, 0.0424, 0.7092], ["Zr", 0.8575, 0.7002, 0.7553], ["O", 0.9805, 0.0065, 0.6722], ["Al", 0.104, 0.3, 0.9216], ["O", 0.1195, 0.0814, 0.7985], ["Zr", 0.8839, 0.5683, 0.8696], ["Al", 0.9172, 0.1322, 0.8623], ["O", 0.5168, 0.5149, 0.9593], ["Zr", 0.3935, 0.8662, 0.7679], ["Al", 0.0006, 0.7028, 0.6916]]}, "definitions": "The barrier for holes is the channel's valence edge less the insulator's, and that for electrons is the insulator's conduction edge less the channel's. By our own rule, the glass's valence edge passes over one filled level for every 20 anions, which in oxides usually puts it 0.2 to 0.7 eV under the highest, and with nitrogen can put it further. Its conduction edge passes over up to as many empty levels that are spread over fewer than ten atoms.", "run_times": ["r²SCAN and HSE06 on the channel's crystal (8 atoms): 8 s on 16 vCPUs (Intel Xeon).", "melt, quench and vibrations of the glass with PET-MAD, 6 runs (112 atoms): 2,454 to 3,212 s each on 4 vCPUs (AMD EPYC).", "r²SCAN relaxation of the glass in the DFT code, 6 runs (112 atoms): 98 to 473 s each on 16 vCPUs (AMD EPYC, Intel Xeon).", "levels of the glass in the DFT code, once with HSE06 and twice with dielectric-dependent PBE0, 6 runs (112 atoms): 279 to 484 s each on 16 vCPUs (AMD EPYC, Intel Xeon).", "melt and quench of the insulator on the channel with PET-MAD, 10 runs (278 atoms): 1,175 to 3,281 s each on 16 vCPUs (AMD EPYC, Intel Xeon).", "r²SCAN relaxation of the stack in the DFT code, 10 runs (374 atoms): 157 to 358 s each on 16 vCPUs (AMD EPYC, Intel Xeon)."]}